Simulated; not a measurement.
{"formula": "Tl3CeSb2Te6", "space_group": "C2/m", "property": "altermagnetism and spin splitting", "method": {"name": "r²SCAN+rVV10", "program": "dft", "known_error": "Its classing of a given order agreed with a second analysis for all 137 antiferromagnets in our tests, so it is as sure as the calculated order and structure."}, "notes": ["In the calculated order, spins are opposed in all of the Ce–Ce pairs at 7.79 Å and in none at 7.81 Å. The real crystal's pattern can be another.", "The values leave out spin–orbit coupling.", "The remaining notes are on the crystal's structure and ground state.", "r²SCAN leaves the 4f electron of trivalent Ce at the Fermi level, which can make an insulator a metal. A partly filled 4f shell has several states in r²SCAN, and a calculation can end in one that is up to 0.1 eV per atom above the lowest.", "The ground state's band edges weren't searched for again with spin–orbit coupling, so its gap with that may be too wide. The ground state's two gaps alone don't show whether spin–orbit coupling has inverted the bands.", "Beside the open 4f shell of trivalent Ce, Eu or Yb, the gap in r²SCAN+rVV10 usually opens at the 4f levels, and was 4 to 8 times too narrow in our tests on five oxides.", "With spin–orbit coupling a gap in r²SCAN+rVV10 is usually too narrow, unless the bands are inverted, so it needn't be nearer the real one than the gap without.", "r²SCAN+rVV10 can choose the wrong magnetic order, or give one to a crystal that really has none."], "values": {"is_altermagnet": false, "largest_spin_moment_within_a_sphere_μB": 1.05}, "structure": {"cell": {"a": 7.811, "b": 13.485, "c": 8.298, "beta": 108.18}, "sites": [["Tl", "2a", 0, 0, 0], ["Tl", "4g", 0, 0.3382, 0], ["Ce", "2d", 0, 0.5, 0.5], ["Sb", "4h", 0, 0.1666, 0.5], ["Te", "4i", 0.2277, 0, 0.716], ["Te", "8j", 0.2463, 0.3284, 0.7218]], "relaxed_in": "r²SCAN+rVV10", "starting_structure": "a calculated one from the Alexandria database"}, "ground_state": {"method": "r²SCAN+rVV10", "program": "dft", "energy_above_hull_meV_per_atom": 13, "magnetic_order": "antiferromagnetic"}, "notes_on_the_results": {"notes": ["It isn't an altermagnet, since a translation takes one spin's atoms to the other's, which makes the two spins' bands the same at every k-point. None of the orders that were searched is one."]}}